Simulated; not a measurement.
{"formula": "Rb2CaMgBr6", "space_group": "Fm-3m", "property": "band gap", "method": {"name": "HSE06, without phonons or spin–orbit coupling, but for the values that name the coupling", "program": "dft"}, "structure": {"cell": {"a": 10.905}, "sites": [["Rb", "8c", 0.25, 0.25, 0.25], ["Ca", "4a", 0, 0, 0], ["Mg", "4b", 0.5, 0.5, 0.5], ["Br", "24e", 0.2582, 0, 0]], "relaxed_in": "r²SCAN+rVV10", "starting_structure": "a calculated one from the Alexandria database"}, "values": {"band_gap_eV": 5.28, "gap_type": "direct", "valence_top_at": "Γ", "conduction_bottom_at": "Γ", "least_direct_gap_eV": 5.28, "band_gap_with_spin_orbit_eV": 5.18}, "ground_state": {"method": "r²SCAN+rVV10", "program": "dft", "energy_above_hull_meV_per_atom": 25, "band_gap_eV": 4.8, "magnetic_order": "none"}, "notes_on_the_results": {"notes": ["The gap with spin–orbit coupling is HSE06's, less the 0.10 eV that the coupling takes from the gap in r²SCAN on this structure."], "on_the_method": {"known_error": "In our tests on ten ionic halides to which it gave 4 to 6 eV, HSE06 was 1.1 to 2.6 eV narrower than the measured band gap."}}, "run_times": {"this_property": ["HSE06 single point with band energies (10 atoms, 16 k-points, bands at 2 k-points): 9 s on 16 vCPUs (Intel Xeon).", "r²SCAN single point, 2 runs (10 atoms): 5 s (3×3×3 k-mesh) and 8 s (5×5×5 k-mesh) on 4 vCPUs (Intel Xeon).", "r²SCAN single point with band energies, 2 runs (10 atoms, 3×3×3 k-mesh): 6 s (bands at 2 k-points) and 11 s (bands at 20 k-points) on 4 vCPUs (Intel Xeon).", "r²SCAN+SOC single point with band energies (10 atoms, 3×3×3 k-mesh, with a search for the band edges over many further k-points): 24 s on 16 vCPUs (Intel Xeon).", "Together these used 11 vCPU-minutes.", "Of these, the runs added for a study of the band edges with spin–orbit coupling (methods run: r²SCAN, r²SCAN+SOC) used 8.4 vCPU-minutes.", "A calculation may also rest on runs that weren't added for it."]}}